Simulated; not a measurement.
{"title": "On SnF₄(001), one Sn atom takes 1 OH in exchange for the surface's halide", "sort": "ligand exchange", "process": "A model of a step in thermal atomic layer etching. Materials and reagents are varied systematically, so this pair needn't be a known or workable etch.", "surface": "SnF₄(001). The reacting atom is one of the top Sn atoms, chosen for its low coordination. It starts with 6 F as neighbours, of which 2 F are terminal.", "notation": "Each energy is that of its equation's right side less the left, so it's negative where energy is released. What isn't in square brackets is a gas.", "series": [{"series": "On fluorides and fluorinated surfaces, a metal atom takes 1 OH in exchange for the surface's halide", "what_changes": "the surface", "here": "SnF₄(001)"}, {"series": "On SnF₄(001), one Sn atom takes 1 of an anionic ligand in exchange for the surface's halide", "what_changes": "the ligand", "here": "OH"}, {"series": "On SnF₄(001), one Sn atom takes one OH after another", "what_changes": "their number", "here": 1}], "method": {"slab": "The slab was cut from the crystal, at r²SCAN+rVV10's lattice, as a stoichiometric and nonpolar one whose ending the learned potential PET-MAD chose. Both its sides were relaxed in r²SCAN+rVV10 before its lowest atoms were held. For this record DFT relaxed all but the 40 held atoms of the slab's 150 (Sn₃₀F₁₂₀), in a periodic cell of 12.84 by 12.84 Å at 90° (1.65 nm²) that is 30 Å high.", "dft": "Plane-wave PAW DFT in our DFT code, with a cutoff of 570 eV (around which the plane waves fade out), the Γ point alone, Gaussian smearing of 0.02 eV and a dipole correction. Each gas is one molecule in a box, at the same cutoff. Structures were converged on r²SCAN+rVV10's own forces, to 0.03 eV/Å unless a doubt says otherwise, by our optimiser, in which a learned potential only chooses the next point. Each energy is then a single point with a search for lower electronic states, magnetic ones included. The values in HSE06-D3(BJ), rev-vdW-DF2, RPBE and ωB97M-V are such single points on r²SCAN+rVV10's structures, and not those methods' own minima or saddles. RPBE has no dispersion term, so can put a state that dispersion binds, as it does a large adsorbed molecule, far too high.", "search": "Each changed surface was searched with the potential PET-MAD-S 1.6, learned from r²SCAN without spin, with D3(BJ) added, in 144 to 480 relaxations from random starts, short hot dynamics, ligands placed anew and hops of anions. Only forms in which every ligand is whole and bonded to the reacting atom, and no other metal atom has moved by over 1.6 Å, were counted. Those counts include a deeper search, from new starts and with more moves of anions, for the surface without its Sn atom and 4 F. The vacancy was also searched without the limit on moves, which gained 0.1 eV at most. More starts were then made from these states' forms and their relatives' (with other ligands, or more or fewer, on this slab or a like one), and most were first relaxed and ranked with a second learned potential. Such a start led DFT to the given form of [the surface with 1 OH on its Sn atom and 1 F fewer]. This record's counts and times leave out that ranking, and the starts that weren't kept. Molecules' shapes and spins were searched with the learned potential OrbMol-v2. DFT relaxed the lowest one or few of each, and its own lowest is given. A lower form may exist.", "crystal": "The bulk crystal is SnF₄ in the space group I4/mmm, relaxed in r²SCAN+rVV10, with a 6×6×7 mesh of k-points."}, "known_errors": ["This sort missed our check against the temperatures at which chlorosilanes and TiCl₄ begin to etch fluoride powders, which tests only an order. Over 17 cases, the energy of an atom's whole removal from one flat face in r²SCAN+rVV10 put 28 of 38 like pairs (74%) in the measured order, where the mark was 75% and chance gives 50%. Those cases rest on seven slabs, and no other ligand or sort of surface was tested.", "A search with twice the effort and another seed led DFT to a form of one of the changed surfaces over 0.1 eV lower in 11 of 46 repeated cases (by up to 1.33 eV). Those repeats were made without any deeper search. On halides, slabs with 1.5 to 2.1 times the atoms changed 12 cases' energies by 0.076 eV on average (2.1% of their mean size), and by at most 0.22. VASP, on the same structures and where it found the same total moments, changed 26 cases' energies by 0.035 eV on average (1.3% of their mean size), and by at most 0.18. A finer k-mesh changed 24 cases' energies by 0.007 eV on average (0.2% of their mean size), and by at most 0.08.", "With two or more ligands on the atom, one search alone can miss a far lower form. ", "Molecules and crystals passed our check of the changes between like cases, against measured or tabulated enthalpies, which include the vibrations that these energies lack. r²SCAN+rVV10's mean errors, with their shares of the enthalpies' mean size, were 0.17 eV (5%) for 19 sublimations of halides, 0.10 eV (9%) for 13 gaseous dimers and adducts, 0.31 eV (33%) for 9 gas reactions that each exchange two to four F for Cl (half of it from InF₃ alone) and 0.33 eV (35%) for 4 reactions that form gaseous acetylacetonates. In the first two groups its values mostly lie above the enthalpies. On r²SCAN+rVV10's structures the four shares were 4, 8, 50 and 52% in HSE06-D3(BJ); 11, 10, 39 and 46% in rev-vdW-DF2; 43, 42, 41 and 53% in RPBE; 4, 5, 35 and 24% in ωB97M-V.", "Energies are electronic ones, extrapolated to no smearing, with no zero-point, thermal or entropy terms and no spin–orbit coupling. They hold for this slab and coverage, and the slab's size wasn't varied for this case.", "These are differences between minima. No barrier was calculated, nor any decomposition of the ligands, and each gas is the one written molecule, though some would condense or form larger ones."], "values": [{"quantity": "energy to take up the last ligand from its acid", "definition": "[the starting surface] + H₂O → [the surface with 1 OH on its Sn atom and 1 F fewer] + HF", "eV": {"r²SCAN+rVV10": -0.07, "HSE06-D3(BJ)": -0.12, "rev-vdW-DF2": -0.12, "RPBE": 0.0, "ωB97M-V": -0.11}, "agreement": "The 4 methods with dispersion agree on the sign, and span 0.05 eV."}, {"quantity": "energy for the atom to leave with its ligands", "definition": "[the surface with 1 OH on its Sn atom and 1 F fewer] → [the surface without its Sn atom and 4 F] + SnF₃(OH)", "eV": {"r²SCAN+rVV10": 4.85, "HSE06-D3(BJ)": 4.34, "rev-vdW-DF2": 3.58, "RPBE": 1.69, "ωB97M-V": 4.6}, "agreement": "The 4 methods with dispersion agree on the sign, and span 1.27 eV, or 26% of r²SCAN+rVV10's value. RPBE, without dispersion, has the same sign as r²SCAN+rVV10."}, {"quantity": "energy for the atom to leave as its plain halide", "definition": "[the starting surface] → [the surface without its Sn atom and 4 F] + SnF₄", "eV": {"r²SCAN+rVV10": 4.56, "HSE06-D3(BJ)": 4.04, "rev-vdW-DF2": 3.28, "RPBE": 1.47, "ωB97M-V": 4.3}, "agreement": "The 4 methods with dispersion agree on the sign, and span 1.28 eV, or 28% of r²SCAN+rVV10's value. RPBE, without dispersion, has the same sign as r²SCAN+rVV10."}, {"quantity": "energy of the whole removal from this site", "definition": "[the starting surface] + H₂O → [the surface without its Sn atom and 4 F] + SnF₃(OH) + HF", "eV": {"r²SCAN+rVV10": 4.78, "HSE06-D3(BJ)": 4.22, "rev-vdW-DF2": 3.47, "RPBE": 1.69, "ωB97M-V": 4.49}, "agreement": "The 4 methods with dispersion agree on the sign, and span 1.31 eV, or 27% of r²SCAN+rVV10's value. RPBE, without dispersion, has the same sign as r²SCAN+rVV10."}, {"quantity": "energy of the whole removal from the bulk crystal", "definition": "[one Sn atom's share of the bulk crystal] + H₂O → SnF₃(OH) + HF", "eV": {"r²SCAN+rVV10": 2.35, "HSE06-D3(BJ)": 1.92, "rev-vdW-DF2": 1.66, "RPBE": 0.52, "ωB97M-V": 2.16}, "agreement": "The 4 methods with dispersion agree on the sign, and span 0.69 eV, or 29% of r²SCAN+rVV10's value. RPBE, without dispersion, has the same sign as r²SCAN+rVV10."}], "states": {"about": "All of these are r²SCAN+rVV10's, unless a key names another method. An atom's number is its place in the cell, and a bonded neighbour is any atom within about 1.3 times the sum of the covalent radii. A slab's gap and edges are those of the whole thin slab at its k-points, surface states and underside included, so they aren't the material's own. Where a molecule has no bound empty level, its LUMO is a state of its box. The dipole is the whole cell's, and is positive where its positive end is on top. Numbers differ from state to state. Positions are those of the reacting atom, its ligands and their bonded neighbours, or of the atoms around a vacancy, with the vacuum along +z.", "each": [{"state": "the starting surface", "formula": "Sn₃₀F₁₂₀", "bonded_neighbours_Å": {"Sn13": "F79 1.87, F80 1.89, F78 2.03, F83 2.03, F117 2.03, F92 2.03"}, "bonds_that_tie_it_to_the_surface_Å": {"Sn13": [2.03, 2.03, 2.03, 2.03]}, "bader_charges_e": {"Sn13": 2.87}, "gap_eV": {"r²SCAN+rVV10": 4.47, "HSE06-D3(BJ)": 5.94}, "band_edges_from_the_vacuum_eV": {"r²SCAN+rVV10": {"highest_filled": -11.32, "lowest_empty": -6.85}, "HSE06-D3(BJ)": {"highest_filled": -12.55, "lowest_empty": -6.61}}, "dipole_e_Å": 0.0, "positions_Å": "Sn13 6.42 0.00 15.54; F78 7.06 1.93 15.56; F79 6.42 0.00 17.41; F80 6.42 0.00 13.65; F83 8.35 -0.64 15.56; F92 5.78 -1.93 15.56; F117 4.49 0.64 15.56"}, {"state": "the surface with 1 OH on its Sn atom and 1 F fewer", "formula": "Sn₃₀HOF₁₁₉", "other_starts_relaxed_by_dft_lie_higher_by_eV": [0.09, 0.09, 0.25], "bonded_neighbours_Å": {"Sn13": "F80 1.89, F79 1.89, F83 2.04, F78 2.04, F92 2.04, O150 2.06"}, "bonds_that_tie_it_to_the_surface_Å": {"Sn13": [2.04, 2.04, 2.04]}, "ligands'_bonds_to_metal_atoms_Å": ["OH: O150–Sn13 2.06, O150–Sn22 2.06"], "rise_from_its_starting_place_Å": 0.02, "bader_charges_e": {"Sn13": 2.83, "O150": -1.25, "sum over the ligands": -0.61}, "gap_eV": {"r²SCAN+rVV10": 4.44, "HSE06-D3(BJ)": 5.8}, "band_edges_from_the_vacuum_eV": {"r²SCAN+rVV10": {"highest_filled": -11.15, "lowest_empty": -6.72}, "HSE06-D3(BJ)": {"highest_filled": -12.28, "lowest_empty": -6.48}}, "dipole_e_Å": 0.12, "positions_Å": "Sn13 6.40 0.01 15.56; Sn22 2.59 1.28 15.56; F78 7.11 1.92 15.57; F79 6.59 -0.06 17.44; F80 6.32 0.03 13.67; F83 8.33 -0.64 15.46; F92 5.81 -1.94 15.57; O150 4.49 0.64 16.01; H151 4.49 0.63 16.98"}, {"state": "H₂O", "formula": "H₂O", "bonded_neighbours_Å": {"H1": "O2 0.96"}, "bader_charges_e": {"H1": 0.57, "O2": -1.14}}, {"state": "HF", "formula": "HF", "bonded_neighbours_Å": {"H1": "F2 0.92"}, "bader_charges_e": {"H1": 0.72, "F2": -0.72}}, {"state": "the surface without its Sn atom and 4 F", "formula": "Sn₂₉F₁₁₆", "other_starts_relaxed_by_dft_lie_higher_by_eV": [0.0, 0.07, 0.16], "bonded_neighbours_Å": {"F82": "Sn4 1.90", "F78": "Sn21 1.90", "F77": "Sn10 1.86", "F79": "Sn20 1.90", "Sn21": "F113 1.88, F78 1.90, F114 1.92, F123 2.08, F112 2.10, F143 2.13", "Sn15": "F92 1.86, F93 1.88, F102 2.00, F124 2.01, F91 2.04", "Sn10": "F77 1.86, F70 1.88, F67 2.00, F68 2.01, F69 2.04", "Sn20": "F105 1.89, F79 1.90, F111 2.02, F75 2.03, F99 2.04, F110 2.04"}, "gap_eV": {"r²SCAN+rVV10": 3.42, "HSE06-D3(BJ)": 4.88}, "dipole_e_Å": 0.05, "positions_Å": "Sn10 7.72 16.62 15.20; Sn15 5.11 9.08 15.18; Sn20 5.14 15.41 11.73; Sn21 2.71 14.12 15.61; F77 7.22 15.30 16.40; F78 4.50 13.52 15.63; F79 5.30 15.49 13.62; F82 8.34 12.18 15.63"}, {"state": "SnF₃(OH)", "formula": "SnHOF₃", "bonded_neighbours_Å": {"Sn1": "F2 1.89, F3 1.89, F4 1.90, O5 1.93"}, "bader_charges_e": {"Sn1": 2.64, "F2": -0.69, "F3": -0.69, "F4": -0.7, "O5": -1.16}, "homo_lumo_gap_eV": {"r²SCAN+rVV10": 5.23, "HSE06-D3(BJ)": 6.56}, "positions_Å": "Sn1 8.07 7.86 8.31; F2 6.47 7.43 9.22; F3 8.94 6.22 7.98; F4 7.64 8.63 6.63; O5 9.13 9.07 9.38; H6 9.52 9.78 8.85"}, {"state": "SnF₄", "formula": "SnF₄", "bonded_neighbours_Å": {"Sn1": "F5 1.88, F4 1.88, F2 1.88, F3 1.88"}, "bader_charges_e": {"Sn1": 2.72, "F5": -0.68}}]}, "run_times": ["r²SCAN+rVV10 relaxation in our DFT code, with the learned potential PET-MAD choosing the steps, 14 runs (145 to 151 atoms): 55 to 494 s each on 16 vCPUs (AMD EPYC, AMD EPYC 9755, Intel Xeon).", "r²SCAN+rVV10 single point in our DFT code, with a search for lower electronic states, 14 runs (145 to 151 atoms): 74 to 352 s each on 16 vCPUs (AMD EPYC, AMD EPYC 9755, Intel Xeon, Intel Xeon 6975P-C).", "search for low forms with the learned potential PET-MAD and D3(BJ), 5 runs (145 to 151 atoms): 1,946 to 8,498 s each on 16 vCPUs (AMD EPYC, Intel Xeon).", "search for low forms with the learned potential PET-MAD and D3(BJ) (150 atoms): 3,029 s on 32 vCPUs (AMD EPYC).", "rev-vdW-DF2 single point in our DFT code, with a search for lower electronic states, 4 runs (145 to 151 atoms): 54 to 180 s each on 16 vCPUs (AMD EPYC, AMD EPYC 9755).", "RPBE single point in our DFT code, with a search for lower electronic states, 4 runs (145 to 151 atoms): 41 to 116 s each on 16 vCPUs (AMD EPYC, AMD EPYC 9755).", "HSE06-D3(BJ) single point in our DFT code, with a search for lower electronic states, 2 runs (145 to 150 atoms): 19 to 20 s each on one H200.", "ωB97M-V single point in our DFT code, with a search for lower electronic states, 2 runs (145 to 150 atoms): 34 to 40 s each on one H200.", "HSE06-D3(BJ) single point in our DFT code, with a search for lower electronic states (151 atoms): 23 s on one H100.", "ωB97M-V single point in our DFT code, with a search for lower electronic states (151 atoms): 44 s on one H100.", "search for a molecule's low forms with the learned potential OrbMol-v2, 4 runs (2 to 6 atoms): 8 to 17 s each on 8 vCPUs (AMD EPYC).", "r²SCAN+rVV10 relaxation of a molecule in our DFT code, with the learned potential OrbMol-v2 choosing the steps, 4 runs (2 to 6 atoms): 12 to 37 s each on 16 vCPUs (AMD EPYC).", "r²SCAN+rVV10 single point of a molecule in our DFT code, with a search for lower electronic states, 4 runs (2 to 6 atoms): 32 to 72 s each on 8 vCPUs (AMD EPYC, Intel Xeon).", "rev-vdW-DF2 single point of a molecule in our DFT code, with a search for lower electronic states, 4 runs (2 to 6 atoms): 18 to 54 s each on 8 vCPUs (AMD EPYC, Intel Xeon).", "RPBE single point of a molecule in our DFT code, with a search for lower electronic states, 4 runs (2 to 6 atoms): 9 to 22 s each on 8 vCPUs (AMD EPYC).", "HSE06-D3(BJ) single point of a molecule in our DFT code, with a search for lower electronic states, 2 runs (2 to 3 atoms): 19 to 20 s each on 8 vCPUs (AMD EPYC).", "ωB97M-V single point of a molecule in our DFT code, with a search for lower electronic states, 2 runs (2 to 3 atoms): 66 s each on 8 vCPUs (AMD EPYC).", "HSE06-D3(BJ) single point of a molecule in our DFT code, with a search for lower electronic states (6 atoms): 12 s on one H100.", "ωB97M-V single point of a molecule in our DFT code, with a search for lower electronic states (6 atoms): 17 s on one H100.", "HSE06-D3(BJ) single point of a molecule in our DFT code, with a search for lower electronic states (5 atoms): 10 s on one H200.", "ωB97M-V single point of a molecule in our DFT code, with a search for lower electronic states (5 atoms): 13 s on one H200.", "HSE06-D3(BJ) single point in our DFT code, with a search for lower electronic states (145 atoms): 587 s on 16 vCPUs (Intel Xeon 6975P-C).", "ωB97M-V single point in our DFT code, with a search for lower electronic states (145 atoms): 1,337 s on 16 vCPUs (AMD EPYC).", "r²SCAN+rVV10 single point of the bulk crystal in our DFT code, with a search for lower electronic states (5 atoms): 7 s on 16 vCPUs (AMD EPYC).", "rev-vdW-DF2 single point of the bulk crystal in our DFT code, with a search for lower electronic states (5 atoms): 5 s on 16 vCPUs (AMD EPYC).", "RPBE single point of the bulk crystal in our DFT code, with a search for lower electronic states (5 atoms): 6 s on 16 vCPUs (AMD EPYC).", "HSE06-D3(BJ) single point of the bulk crystal in our DFT code, with a search for lower electronic states (5 atoms): 16 s on one H200.", "ωB97M-V single point of the bulk crystal in our DFT code, with a search for lower electronic states (5 atoms): 18 s on one H100."]}